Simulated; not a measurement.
{"formula": "MgMnPt4Ga2", "space_group": "C2/m", "property": "relaxed structure and formation energy", "method": {"name": "r²SCAN", "program": "our DFT code", "known_error": "On magnetic metals in our tests, it missed measured formation enthalpies by 0.08 eV per atom and volumes by 2% on average. Its competing phases and elements may have used any of our builds. Put on one zero, their energies agreed within 0.13 meV per atom in nine of ten, but about one magnetic run in fifty ended in another state."}, "notes": ["A learned potential took the relaxation's first steps, and DFT finished it. No distortion of lower symmetry was looked for, except any that an order of spins or orbitals brings, so the crystal may be unstable against one.", "The values with spin–orbit coupling rest on a further run, with no atom moved and the spins started along c. All the others leave it out. In our tests on six compounds, our DFT code and VASP differed by 0.01 eV per atom on average in the coupling's effect on the formation energy.", "The hull is built from a list of measured and predicted phases of these elements, in the same method. Most of those were relaxed by a learned potential and then loosely by DFT, which in a few left the potential's cell as it was.", "In our tests the cohesive energies of 22 transition metals missed by 0.4 eV per atom on average, and a compound carries its elements' errors in proportion.", "The states at the Fermi level are averaged over about 0.1 eV.", "A label such as Pt1 counts that element's sites, in the structure's order.", "Our list of phases has no other structure of this formula, so none was compared.", "r²SCAN can give a metal moments that are too large, or that the real one lacks, and can choose the wrong order."], "caution": "Some of these results are doubtful; see the notes after them.", "values": {"formation_energy_eV_per_atom": -0.719, "energy_above_hull_meV_per_atom": 58, "cohesive_energy_eV_per_atom": 4.89, "band_gap_eV": 0.0, "states_at_fermi_level_per_eV_per_atom": 0.29, "unenhanced_sommerfeld_coefficient_mJ_per_K2_per_mol_of_atoms": 0.68, "density_g_per_cm3": 13.91, "volume_Å3_per_atom": 14.9, "magnetic_order": "ferromagnetic", "kind_of_order_is_decided_in_this_method": true, "net_moment_μB_per_formula_unit": 4.35, "formation_energy_with_spin_orbit_eV_per_atom": -0.684, "band_gap_with_spin_orbit_eV": 0.0, "states_at_fermi_level_with_spin_orbit_per_eV_per_atom": 0.3, "dimensions_of_bonding": 3, "is_polar": false, "nearest_neighbours_Å": {"Mn–Pt": 2.67, "Pt–Ga": 2.67, "Mg–Pt": 2.7}, "neighbours": {"Mg": "8 Pt (6 at 2.70 and 2 at 2.72 Å) and 2 Ga at 2.86 Å", "Mn": "8 Pt (2 at 2.67, 2 at 2.68 and 4 at 2.69 Å) and 2 Ga at 2.85 Å", "Pt1": "4 Ga (1 at 2.68, 2 at 2.69 and 1 at 2.72 Å), 3 Mn (1 at 2.68 and 2 at 2.69 Å), 1 Mg at 2.72 Å and 2 Pt at 2.84 and 2.85 Å", "Pt2": "4 Ga (1 at 2.67, 2 at 2.69 and 1 at 2.71 Å), 1 Mn at 2.67 Å, 3 Mg at 2.70 Å and 2 Pt at 2.85 and 2.88 Å", "Ga": "8 Pt at 2.67 to 2.72 Å, 1 Mn at 2.85 Å and 1 Mg at 2.86 Å"}, "lowest_mixture_of_other_formulas": [{"formula": "PtGa", "space_group": "P6_3/mmc", "share_of_atoms": 0.417, "formation_energy_eV_per_atom": -0.708, "structure_is_from": "Alexandria"}, {"formula": "Mg3Pt4Ga", "space_group": "I4/mmm", "share_of_atoms": 0.333, "formation_energy_eV_per_atom": -0.876, "structure_is_from": "Alexandria"}, {"formula": "MnPt", "space_group": "P4/mmm", "share_of_atoms": 0.25, "formation_energy_eV_per_atom": -0.76, "structure_is_from": "the Materials Project"}], "energy_above_that_mixture_meV_per_atom": 58}, "structure": {"cell": {"a": 7.315, "b": 4.567, "c": 7.314, "beta": 102.64}, "sites": [["Mg", "2a", 0, 0, 0], ["Mn", "2d", 0, 0.5, 0.5], ["Pt", "4i", 0.1264, 0, 0.378], ["Pt", "4i", 0.3761, 0, 0.1281], ["Ga", "4i", 0.2524, 0, 0.751]], "relaxed_in": "r²SCAN", "before_relaxation": {"source": "a calculated one from the Alexandria database", "space_group": "R-3m", "cell": {"a": 4.413, "c": 21.716}, "sites": [["Mg", "3a", 0, 0, 0], ["Mn", "3b", 0, 0, 0.5], ["Pt", "6c", 0, 0, 0.1276], ["Pt", "6c", 0, 0, 0.3783], ["Ga", "6c", 0, 0, 0.2512]]}}, "notes_on_the_results": {"notes": ["In a separate calculation of its elastic constants at 0 K, a strain lowered the structure's energy, so it came out mechanically unstable. These values are for it undistorted.", "The crystal's relaxation began in space group R-3m with 8 atoms in the primitive cell, and didn't keep that symmetry.", "The formation energy is relative to hcp Mg, antiferromagnetic δ-Mn (lower in r²SCAN than its usual form), fcc Pt and α-Ga."]}, "run_times": {"relaxation_and_ground_state": ["The learned potential PET-OMat, first guess at the structure, which DFT may not use (8 atoms): 7 s on 4 vCPUs (AMD EPYC).", "Our DFT code, r²SCAN single point, 2 runs (8 atoms, spin-polarised): 13 s (108 k-points) and 22 s (392 k-points, light settings) on 4 vCPUs (Intel Xeon).", "Our DFT code, r²SCAN single point, 10 runs (spin-polarised): from 6 s (16 atoms, 196 k-points, light settings) to 68 s (32 atoms, 400 k-points, light settings) on 16 vCPUs (AMD EPYC), summing to 3.3 min.", "Our DFT code, r²SCAN relaxation, 4 runs (spin-polarised): from 9 s (8 atoms, 392 k-points, 6 steps) to 90 s (16 atoms, 144 k-points, 9 steps) on 16 vCPUs, summing to 2.3 min.", "Our DFT code, r²SCAN single point with band energies (8 atoms, 768 k-points, bands at 478 k-points, spin-polarised): 20 s on 16 vCPUs (AMD EPYC).", "Our DFT code, r²SCAN single point with density of states (8 atoms, 192 k-points, 1,536-point k-mesh for the density of states, spin-polarised): 14 s on 16 vCPUs (AMD EPYC).", "Our DFT code, r²SCAN+SOC single point with density of states (8 atoms, 192 k-points, 1,536-point k-mesh for the density of states): 36 s on 16 vCPUs (AMD EPYC).", "Together these used 1.8 vCPU-hours."]}}